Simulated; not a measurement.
{"formula": "Ra3U4O12", "space_group": "C2/m", "property": "relaxed structure and formation energy", "method": {"name": "r²SCAN+U (U = 1 eV on uranium)", "program": "dft", "known_error": "On oxides and halides of Ce and uranium in our tests, it missed measured formation enthalpies by 0.04 eV per atom on average."}, "notes": ["DFT took every step of the relaxation. No distortion of lower symmetry was looked for, except any that an order of spins or orbitals brings, so the crystal may be unstable against one.", "The values with spin–orbit coupling rest on a further run, with no atom moved and the spins started along c. All the others leave it out.", "The hull is built from a list of measured and predicted phases of these elements, in the same method. Most of those were relaxed by a learned potential and then loosely by DFT, which in a few left the potential's cell as it was.", "The energies of the metals with a U, and of O₂, F₂ and Cl₂, each have a shift that is fitted to measured formation enthalpies.", "A label such as Ra1 counts that element's sites, in the structure's order.", "The formation energy is relative to bcc Ra, uranium's fitted energy and O₂'s fitted energy.", "Nearly all the compounds of Ra from which the hull is built are copies of like elements' compounds, so a missing competing phase is likelier than usual.", "The moments on uranium are the spins alone, without the orbital moment, which opposes the spin and is usually as large or larger. The real moments on uranium, and their order, may be quite different, or they may vanish.", "Radium and uranium have no stable isotopes, so this crystal is radioactive.", "Its gap is called direct or indirect in the zone of the magnetic cell, which is twice as large as the crystal's primitive cell and folds its bands.", "The formation energy isn't corrected for spin–orbit coupling.", "In our tests on UO₂, CeO₂ and CeF₃, the gap in r²SCAN+U was about 1 to 3 eV too narrow (against the measured gaps in Chen and Kaltsoyannis, J. Phys. Chem. C 126, 11426, 2022; Lukens et al., Chemical Science, 2023; and Itoh et al., Journal of Luminescence, 2009).", "With spin–orbit coupling a gap in r²SCAN+U is usually too narrow, so it needn't be nearer the real one than the gap without.", "r²SCAN+U can choose the wrong magnetic order, or give one to a crystal that really has none.", "With a U, an order of the f orbitals can distort a crystal far more than it really does."], "caution": "Some of these results are doubtful; see the notes after them.", "structure": {"cell": {"a": 12.416, "b": 8.818, "c": 8.848, "beta": 134.55}, "sites": [["Ra", "2a", 0, 0, 0], ["Ra", "2b", 0, 0.5, 0], ["Ra", "2c", 0, 0, 0.5], ["U", "4e", 0.25, 0.25, 0], ["U", "4f", 0.25, 0.25, 0.5], ["O", "4i", 0.2369, 0, 0.4972], ["O", "4i", 0.2418, 0, 0.9862], ["O", "8j", 0.0078, 0.2404, 0.7698], ["O", "8j", 0.2405, 0.2622, 0.2329]], "relaxed_in": "r²SCAN+U (U = 1 eV on uranium)", "before_relaxation": {"source": "a guess, made by putting other elements into another crystal's structure, with its cell estimated from like compounds, by learned potentials and a fit to DFT's volumes", "space_group": "Im-3", "cell": {"a": 8.83}, "sites": [["Ra", "6b", 0, 0.5, 0.5], ["U", "8c", 0.25, 0.25, 0.25], ["O", "24g", 0, 0.2369, 0.283]]}}, "values": {"formation_energy_eV_per_atom": -3.444, "energy_above_hull_meV_per_atom": 38, "band_gap_eV": 1.28, "gap_is_direct": true, "least_direct_gap_eV": 1.28, "density_g_per_cm3": 8.77, "volume_Å3_per_atom": 18.17, "magnetic_order": "antiferromagnetic", "kind_of_order_is_decided_in_this_method": true, "net_moment_μB_per_formula_unit": 0.0, "band_gap_with_spin_orbit_eV": 0.91, "dimensions_of_bonding": 3, "is_polar": false, "nearest_neighbours_Å": {"U–O": 2.15, "Ra–O": 2.96}, "neighbours": {"Ra1, Ra2 and Ra3": "12 O at 2.96 to 3.17 Å [RaO₁₂ cuboctahedron]", "U1": "6 O (4 at 2.15 and 2 at 2.21 Å) [UO₆ octahedron, angles 86 to 94°]", "U2": "6 O (2 at 2.21, 2 at 2.28 and 2 at 2.29 Å) [UO₆ octahedron, angles 84 to 96°]", "O1, O2, O3 and O4": "2 U at 2.15 to 2.29 Å (172 to 175° apart) and 3 Ra at 2.96 to 3.17 Å"}, "shortest_distances_of_other_pairs_Å": {"Ra–U": 3.81}, "lowest_mixture_of_other_formulas": [{"formula": "Ra2U2O7", "space_group": "Imma", "share_of_atoms": 0.579, "formation_energy_eV_per_atom": -3.47, "structure_is_by_analogy": true}, {"formula": "RaUO3", "space_group": "Pnma", "share_of_atoms": 0.263, "formation_energy_eV_per_atom": -3.38, "structure_is_by_analogy": true}, {"formula": "UO2", "space_group": "Cmce", "share_of_atoms": 0.158, "formation_energy_eV_per_atom": -3.696, "structure_is_from": "our own calculations"}], "energy_above_that_mixture_meV_per_atom": 38}, "notes_on_the_results": {"notes": ["The crystal's structure is within 0.1 Å of space group Fmmm.", "The crystal's relaxation began in space group Im-3 with 19 atoms in the primitive cell, and didn't keep that symmetry.", "Through its 12 O, each Ra shares faces with 4 Ra and 8 U, and corners with 8 Ra. Through its 6 O, each U shares faces with 6 Ra, and corners with 6 U (U–O–U 172 to 175°).", "Occupations of the f shells' natural orbitals, out of 1 for each spin, with U = 1 eV on uranium: U1, majority 1.00, 0.24 × 2, 0.21, 0.09, 0.08 × 2 and minority 0.19, 0.17, 0.15, 0.08 × 2, 0.07, 0.00; U2, majority 0.99, 0.98, 0.16, 0.12, 0.08, 0.05, 0.04 and minority 0.11, 0.10, 0.09, 0.05, 0.04, 0.03, 0.00. These 5f orbitals are found without spin–orbit coupling, which would mix them, so the real states are combinations of them.", "The electrons with a U may settle in several states, and this is the lowest that a search found in this cell. The orbitals with a U have less symmetry than the starting structure, and the atoms were free to follow.", "Its band edges weren't searched for again with spin–orbit coupling, so its gap with that may be too wide."]}, "run_times": {"relaxation_and_ground_state": ["r²SCAN+U single point, 3 runs (19 atoms, 3×3×3 k-mesh, spin-polarised): 74 to 87 s each on 4 vCPUs (Intel Xeon), summing to 4.0 min.", "r²SCAN+U single point, 24 runs: from 27 s (19 atoms, 48 k-points, spin-polarised, light settings) to 4.4 min (19 atoms, 6×6×6 k-mesh, spin-polarised) on 16 vCPUs, summing to 35 min.", "r²SCAN+U search for the lowest filling of the orbitals, 3 runs (spin-polarised, light settings): from 4.0 min (38 atoms, 4 k-points) to 18 min (19 atoms, 2×2×2 k-mesh) on 4 vCPUs (Intel Xeon), summing to 28 min.", "r²SCAN+U relaxation, 7 runs (spin-polarised): from 4.7 min (19 atoms, 5×5×5 k-mesh, 6 steps) to 35 min (38 atoms, 75 k-points, 3 steps) on 16 vCPUs (Intel Xeon), summing to 1.7 h.", "r²SCAN+U single point with band energies, 3 runs (38 atoms, spin-polarised): from 2.4 min (12 k-points, bands at 13 k-points) to 16 min (75 k-points, bands at 94 k-points) on 16 vCPUs (Intel Xeon), summing to 29 min.", "r²SCAN+U+SOC single point with band energies (38 atoms, 12 k-points, bands at 13 k-points): 23 min on 32 vCPUs (Intel Xeon).", "Together these used 58 vCPU-hours."]}}